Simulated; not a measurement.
{"material": "amorphous SiO₂/largely crystalline HfO₂ with an oxide layer of Sc, at 3.6×10¹⁴ cations/cm²", "family": "thinner and thicker dipole layers between amorphous silica and largely crystalline hafnia", "design": {"dopant": "Sc", "codopant": null, "share": 50, "cations": 4}, "added_cations_1e14_per_cm2": {"Sc": 3.63}, "method": "Learned potentials made this structure. NEP89 quenched the two films, and PET-MAD relaxed them, and then, with every mass set to 25 u, melted the middle of the stack at 5000 K, held it at 3200 K for 4.5 ps, cooled it to 1400 K in 9 ps and then to 100 K, and relaxed it. r²SCAN at 500 eV (PAW, Γ point, dipole correction) then relaxed it for up to 12 steps, towards 0.12 eV/Å. Atoms tagged 0 stayed where the potentials put them, and those tagged 2 moved as one body. The undoped stacks' and crystalline oxides' values were calculated beforehand in the DFT code, with the same PAW files. A threshold shift is the vacuum step of a blank, which is the same stack with a layer of HfO₂, less this stack's. The blank's layer has as many cations as this one. What HSE06 adds to the blank is taken from a blank with eight. No cell was tested for whether bonds still join the silica to the hafnia.", "check_against_measurements": "At this dose the method failed its check. With La, Al and Y, mean shifts from the blank were 0.165 V off, where predicting no shift gives 0.166, though the three came out in the measured order. From the stack with no layer, which wasn't the check's zero, they were 0.05 V off. The measured values were interpolated or scaled from other doses, and the other elements and quantities are unchecked at this one. Measured with Sc alone, in other stacks: −0.05 V for a whole film of its oxide, with fixed charge taken out (Adachi et al., ECS Transactions 11(4), 157, 2007).", "limits": "There is no silicon channel, gate metal or fixed charge, and the layer was put at the interface by hand. The potentials have no explicit long-range electrostatics. PET-MAD's energies favour large dipoles more than r²SCAN's do, so it probably exaggerates differences between layers. The slab's free faces can set its gap. The melt's height is fixed by an assumed volume for each oxide, which the added thickness mostly repeats.", "note": "This is one small glass. Its step scatters from glass to glass by 0.6 to 1.2 V, depending on the layer, so only the mean of many is a prediction. A state's shares are as the DFT code divides it among the atoms, and another division would give other shares.", "zero_of_the_shifts": "The blank only adds HfO₂ to HfO₂, which should shift nothing, yet its vacuum step lies 0.21 ± 0.05 V from that of the stack with no layer, for an unknown cause. So the zero of these shifts is unsure by about that much, and those from the blank were mostly more negative than the measured ones. This layer's mean shift is negative from the blank and positive from the stack with no layer, so the calculation doesn't show which way it moves a threshold.", "threshold_shift_of_all_cells_V": {"mean": -0.007, "standard_error": 0.067, "cells": 128, "mean_from_the_stack_with_no_layer": 0.206}, "r2SCAN": {"vacuum_step_hafnia_less_silica_eV": -1.485, "slab_gap_eV": 4.054, "highest_filled_state_shares": {"Si": 0.03, "O": 0.95, "Hf": 0.01, "Sc": 0.01}, "lowest_empty_state_shares": {"Si": 0.0, "O": 0.39, "Hf": 0.61, "Sc": 0.0}, "threshold_shift_V": -0.34, "largest_force_left_eV_per_angstrom": 0.085, "dopants": {"Sc": {"effective_coordination_number": 4.37, "oxygen_bond_angstrom": 2.057, "share_of_its_oxygens_on_Si": 0.56, "share_of_its_oxygens_on_Hf": 0.67}}, "Si_O_Si_bridges": 39, "oxygens_on_one_Si": 18, "O_O_bonds": 0}, "structure_from_the_learned_potentials": {"cell_angstrom": [10.5, 10.5, 28.0], "elements": "Si O Si O O O O O O Si O O Si O O O Si O O O Si O O O Si O O O O O Si O Si Si Si Si Si Si O O O O O Si Si O O O Si O O Si O Si Si O O Si O Si O O O O Si O O O O O Si O O Hf O O O O O O O O Hf Hf O Hf O O Hf O O O O O O O O O Hf Hf Hf Hf Hf Hf Hf O Hf O O O O O Hf Hf Hf Hf O O O Hf O O O Hf O O O Hf O O O O O Hf Hf O O O O Hf O Hf O O O Sc O Sc O O O O Sc Sc", "tags": "0010100110000100011111110000010100001110001101101101011001100100011011102112212211121121212121122212121112211112112122112222112222121221121212211111111111", "positions_angstrom": [[4.132, 8.754, 6.162], [2.688, 8.373, 5.46], [2.885, 8.856, 11.415], [7.721, 10.191, 6.523], [1.175, 9.149, 14.806], [3.812, 10.216, 6.77], [1.936, 1.716, 6.28], [6.805, 2.201, 10.764], [9.409, 4.772, 14.261], [5.612, 3.394, 6.874], [0.353, 2.418, 8.37], [10.269, 0.332, 6.876], [8.254, 7.881, 8.697], [9.302, 2.723, 10.562], [8.756, 3.938, 8.132], [3.432, 5.638, 8.58], [9.342, 2.672, 8.963], [1.774, 2.003, 10.912], [3.454, 8.401, 12.855], [6.037, 4.131, 13.05], [6.47, 7.349, 13.693], [6.079, 6.744, 12.243], [8.586, 0.214, 11.221], [1.312, 6.229, 10.098], [0.407, 1.832, 6.832], [3.043, 1.366, 8.549], [9.001, 9.326, 8.68], [4.945, 4.82, 6.45], [0.233, 7.231, 5.781], [1.211, 8.429, 11.477], [9.237, 6.753, 6.22], [6.582, 8.87, 14.32], [8.638, 3.799, 6.505], [2.546, 6.866, 9.205], [3.883, 5.871, 7.025], [1.753, 7.31, 6.307], [1.118, 6.734, 11.628], [0.284, 10.314, 14.15], [4.334, 2.368, 10.583], [9.83, 2.774, 6.004], [2.514, 5.866, 6.13], [5.71, 3.415, 8.478], [3.698, 5.67, 16.607], [1.567, 1.878, 12.546], [7.04, 8.724, 6.304], [5.261, 6.824, 14.657], [0.889, 0.377, 12.757], [8.46, 1.379, 8.485], [5.683, 3.146, 10.06], [3.216, 10.355, 10.84], [4.424, 7.41, 7.05], [6.485, 5.164, 11.941], [5.634, 8.903, 5.5], [4.103, 4.249, 15.89], [8.25, 1.779, 11.411], [9.16, 6.843, 7.843], [8.917, 5.226, 5.792], [3.077, 1.368, 10.185], [8.303, 7.705, 10.308], [3.354, 1.25, 6.981], [6.888, 8.104, 7.825], [10.142, 6.667, 12.323], [7.098, 3.296, 6.208], [4.581, 2.198, 6.469], [8.854, 0.055, 7.635], [0.528, 2.914, 13.216], [8.081, 6.963, 13.879], [1.863, 7.658, 7.927], [5.823, 4.686, 10.554], [3.368, 7.863, 10.182], [8.997, 5.794, 13.113], [8.114, 7.74, 5.557], [9.116, 1.581, 22.486], [3.797, 0.119, 18.384], [5.303, 5.364, 18.746], [6.306, 1.578, 22.536], [9.116, 5.083, 22.484], [10.008, 9.056, 17.027], [1.376, 3.33, 20.724], [3.872, 8.579, 22.487], [1.552, 6.919, 17.764], [5.054, 10.314, 16.806], [1.559, 5.186, 16.84], [10.411, 10.328, 22.113], [0.039, 1.095, 15.194], [5.405, 8.495, 16.07], [3.867, 1.586, 22.482], [3.008, 1.905, 13.231], [7.744, 1.58, 21.013], [3.817, 4.46, 14.353], [3.908, 6.829, 20.527], [5.297, 7.834, 18.002], [9.122, 8.582, 22.486], [9.396, 9.514, 13.723], [5.671, 1.669, 14.826], [3.864, 5.083, 22.488], [6.306, 5.079, 22.537], [3.901, 3.337, 20.527], [9.44, 2.787, 14.424], [5.161, 6.83, 22.113], [7.02, 6.732, 18.33], [2.495, 5.081, 21.011], [6.384, 1.554, 16.59], [4.3, 3.582, 18.522], [3.181, 6.74, 14.16], [6.627, 3.33, 20.723], [10.413, 6.83, 22.108], [2.224, 6.074, 12.55], [10.232, 1.353, 18.204], [7.805, 1.551, 18.809], [7.85, 8.534, 18.932], [9.153, 3.329, 20.529], [8.968, 3.147, 18.185], [1.545, 8.697, 16.687], [7.743, 5.08, 21.012], [3.634, 6.785, 18.447], [9.156, 10.328, 20.529], [1.057, 5.081, 22.534], [5.167, 1.754, 18.344], [8.892, 10.257, 18.286], [1.056, 1.579, 22.54], [6.313, 8.582, 22.538], [6.63, 10.329, 20.721], [5.156, 3.33, 22.111], [8.201, 2.696, 16.34], [7.72, 10.355, 16.588], [6.632, 6.831, 20.726], [5.164, 10.328, 22.111], [1.38, 10.33, 20.724], [3.906, 10.327, 20.53], [5.398, 3.636, 16.623], [9.156, 6.832, 20.526], [3.425, 8.146, 15.894], [2.499, 8.581, 21.013], [2.492, 1.581, 21.014], [2.898, 8.728, 18.824], [2.867, 3.375, 16.666], [1.382, 6.832, 20.719], [2.65, 1.758, 18.861], [10.407, 3.329, 22.113], [2.242, 0.046, 17.037], [7.748, 8.58, 21.014], [1.063, 8.579, 22.536], [0.171, 3.74, 17.141], [8.036, 4.968, 18.712], [1.314, 1.817, 17.166], [7.298, 7.426, 16.492], [8.486, 8.805, 15.439], [2.66, 4.921, 18.875], [8.311, 2.134, 12.996], [8.116, 5.149, 11.93], [1.506, 6.224, 15.198], [9.342, 8.993, 11.488], [4.765, 2.701, 13.444]]}, "structure_after_r2SCAN": {"cell_angstrom": [10.5, 10.5, 28.0], "elements": "Si O Si O O O O O O Si O O Si O O O Si O O O Si O O O Si O O O O O Si O Si Si Si Si Si Si O O O O O Si Si O O O Si O O Si O Si Si O O Si O Si O O O O Si O O O O O Si O O Hf O O O O O O O O Hf Hf O Hf O O Hf O O O O O O O O O Hf Hf Hf Hf Hf Hf Hf O Hf O O O O O Hf Hf Hf Hf O O O Hf O O O Hf O O O Hf O O O O O Hf Hf O O O O Hf O Hf O O O Sc O Sc O O O O Sc Sc", "tags": "0010100110000100011111110000010100001110001101101101011001100100011011102112212211121121212121122212121112211112112122112222112222121221121212211111111111", "positions_angstrom": [[4.132, 8.754, 6.162], [2.688, 8.373, 5.46], [2.779, 8.91, 11.355], [7.721, 10.191, 6.523], [1.071, 9.318, 14.516], [3.812, 10.216, 6.77], [1.936, 1.716, 6.28], [6.729, 2.324, 10.788], [9.192, 4.978, 14.113], [5.612, 3.394, 6.874], [0.353, 2.418, 8.37], [10.269, 0.332, 6.876], [8.254, 7.881, 8.697], [9.264, 2.74, 10.557], [8.756, 3.938, 8.132], [3.432, 5.638, 8.58], [9.342, 2.672, 8.963], [1.707, 2.164, 10.82], [3.334, 8.484, 12.802], [5.929, 4.278, 13.024], [6.241, 7.497, 13.444], [5.852, 6.844, 12.026], [8.386, 0.273, 11.132], [1.23, 6.267, 9.994], [0.407, 1.832, 6.832], [3.043, 1.366, 8.549], [9.001, 9.326, 8.68], [4.945, 4.82, 6.45], [0.233, 7.231, 5.781], [1.108, 8.503, 11.352], [9.237, 6.753, 6.22], [6.334, 9.027, 14.025], [8.638, 3.799, 6.505], [2.546, 6.866, 9.205], [3.883, 5.871, 7.025], [1.753, 7.31, 6.307], [0.971, 6.812, 11.493], [0.11, 10.457, 13.934], [4.277, 2.382, 10.625], [9.83, 2.774, 6.004], [2.514, 5.866, 6.13], [5.71, 3.415, 8.478], [3.345, 5.728, 16.159], [1.418, 2.053, 12.447], [7.04, 8.724, 6.304], [5.078, 6.948, 14.454], [0.638, 0.588, 12.541], [8.46, 1.379, 8.485], [5.596, 3.192, 10.044], [3.081, 10.418, 10.813], [4.424, 7.41, 7.05], [6.305, 5.262, 11.847], [5.634, 8.903, 5.5], [3.748, 4.269, 15.489], [8.167, 1.84, 11.393], [9.16, 6.843, 7.843], [8.917, 5.226, 5.792], [2.988, 1.424, 10.172], [8.225, 7.732, 10.296], [3.354, 1.25, 6.981], [6.888, 8.104, 7.825], [9.995, 6.769, 12.164], [7.098, 3.296, 6.208], [4.581, 2.198, 6.469], [8.854, 0.055, 7.635], [0.434, 3.124, 13.146], [7.868, 7.146, 13.609], [1.863, 7.658, 7.927], [5.585, 4.734, 10.51], [3.326, 7.899, 10.169], [8.8, 5.947, 12.915], [8.114, 7.74, 5.557], [8.793, 1.706, 22.103], [3.495, 0.244, 18.025], [4.981, 5.48, 18.303], [5.984, 1.704, 22.153], [8.794, 5.209, 22.1], [9.734, 9.2, 16.684], [1.054, 3.455, 20.341], [3.549, 8.705, 22.104], [1.216, 6.997, 17.47], [4.752, 10.468, 16.451], [1.217, 5.298, 16.488], [10.088, 10.453, 21.73], [-0.148, 1.207, 15.006], [5.18, 8.653, 15.799], [3.544, 1.711, 22.099], [2.842, 1.958, 13.156], [7.421, 1.706, 20.63], [3.543, 4.538, 13.953], [3.585, 6.954, 20.144], [5.049, 7.992, 17.728], [8.8, 8.707, 22.104], [9.258, 9.612, 13.51], [5.508, 1.712, 14.429], [3.541, 5.209, 22.104], [5.983, 5.204, 22.154], [3.579, 3.462, 20.144], [9.315, 3.007, 14.351], [4.838, 6.955, 21.73], [6.748, 6.856, 17.992], [2.173, 5.207, 20.628], [6.089, 1.674, 16.235], [3.977, 3.677, 18.148], [2.993, 6.788, 14.015], [6.304, 3.456, 20.34], [10.091, 6.956, 21.725], [2.085, 6.155, 12.393], [9.939, 1.506, 17.903], [7.494, 1.676, 18.448], [7.569, 8.684, 18.568], [8.83, 3.454, 20.146], [8.679, 3.255, 17.86], [1.264, 8.779, 16.401], [7.421, 5.206, 20.63], [3.351, 6.912, 18.013], [8.833, 10.454, 20.146], [0.734, 5.206, 22.151], [4.861, 1.872, 18.012], [8.604, 10.395, 17.944], [0.734, 1.704, 22.157], [5.99, 8.707, 22.155], [6.307, 10.455, 20.338], [4.833, 3.456, 21.728], [7.889, 2.812, 16.042], [7.425, 10.473, 16.263], [6.309, 6.957, 20.343], [4.841, 10.454, 21.728], [1.057, 10.456, 20.342], [3.584, 10.452, 20.147], [5.042, 3.677, 16.224], [8.834, 6.957, 20.144], [3.208, 8.179, 15.813], [2.176, 8.707, 20.63], [2.17, 1.706, 20.63], [2.566, 8.84, 18.458], [2.513, 3.451, 16.281], [1.06, 6.957, 20.336], [2.354, 1.891, 18.498], [10.084, 3.454, 21.73], [1.955, 0.148, 16.712], [7.426, 8.706, 20.631], [0.74, 8.704, 22.153], [-0.188, 3.812, 16.632], [7.736, 5.078, 18.358], [1.013, 1.897, 16.796], [7.058, 7.56, 16.186], [8.23, 8.947, 15.139], [2.35, 5.03, 18.47], [8.246, 2.204, 12.962], [7.934, 5.264, 11.744], [1.188, 6.464, 14.934], [9.255, 9.102, 11.352], [4.631, 2.758, 13.074]]}, "run_times": ["melt and quench of 2 cells with the learned potential PET-MAD, 64 runs (154 atoms): 1,883 to 4,346 s each on 4 vCPUs (AMD EPYC, Intel Xeon).", "r²SCAN relaxation, 128 runs (154 atoms): 101 to 874 s each on 16 vCPUs (AMD EPYC, Intel Xeon).", "HSE06 single point, 4 runs (154 atoms): 328 to 434 s each on 16 vCPUs (AMD EPYC)."]}